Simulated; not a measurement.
{"formula": "MgAu2Sn", "space_group": "Pm", "property": "plasma frequency and Fermi velocity", "method": {"name": "r²SCAN", "program": "The DFT code and BoltzTraP2 26.3.1", "known_error": "In our tests on 28 metals, its plasma frequencies missed the measured ones by 13% in the median and were mostly too high, most of all in the magnets Fe and FeSn, at 1.7 and 2.6 times the measured."}, "notes": ["BoltzTraP2 interpolated the bands from 1860 irreducible k-points. The sums over the Fermi surface are at 300 K, without spin–orbit coupling. The plasma frequency is Drude's, unscreened. All electrons are taken to have one mean free path λ, which isn't calculated. Correlations that make electrons heavier are left out."], "structure": {"cell": {"a": 3.531, "b": 4.293, "c": 5.579, "beta": 107.29}, "sites": [["Mg", "1a", 0, 0, 0], ["Au", "1a", 0.2652, 0, 0.537], ["Au", "1b", 0.4515, 0.5, 0.8886], ["Sn", "1b", 0.7058, 0.5, 0.4005]], "relaxed_in": "r²SCAN", "starting_structure": "a calculated one from the Alexandria database"}, "values": {"plasma_frequency_eV": 6.77, "rms_fermi_velocity_1e5_m_per_s": 10.3, "resistivity_times_mean_free_path_1e-16_ohm_m2": 11.8, "lowest_plasma_frequency_eV": 6.36, "highest_plasma_frequency_eV": 7.35, "resistivity_times_mean_free_path_along_best_axis_1e-16_ohm_m2": 10.3, "resistivity_times_mean_free_path_along_worst_axis_1e-16_ohm_m2": 13.5}, "ground_state": {"method": "r²SCAN", "program": "dft", "energy_above_hull_meV_per_atom": 73, "magnetic_order": "none"}, "notes_on_the_results": {"notes": ["The plasma frequency is 7.35 eV along b, 6.56 at 8° from the normal to the bc plane and 6.36 at 8° from c, with a root mean square of 6.77. On their own k-mesh, these sums have 0.34 states per eV and atom at the Fermi level.", "The resistivity times λ is 10.3 × 10⁻¹⁶ Ω m² along b, 11.9 at 6° from a and 13.5 at 6° from the normal to the ab plane, with a harmonic mean of 11.8.", "The remaining notes are on the crystal's structure and ground state.", "Another structure of this formula, one from Alexandria in space group Cmcm, lies 6 meV per atom below the crystal."]}, "run_times": {"this_property": ["r²SCAN single point with band energies, 3 runs (4 atoms, 528 k-points): from 32 s (bands at 266 k-points) to 44 s (bands at 320 k-points) on 4 vCPUs (Intel Xeon), summing to 2.0 min.", "r²SCAN single point with band energies, 2 runs (4 atoms, 528 k-points): 11 s (bands at 1,860 k-points) and 19 s (bands at 690 k-points) on 16 vCPUs.", "BoltzTraP2, band interpolation and Boltzmann transport, 3 runs (4 atoms): from 7 s (4 bands, 266 irreducible k-points) to 22 s (5 bands, 1,860 irreducible k-points) on 4 vCPUs (AMD EPYC), summing to 38 s.", "Together these used 19 vCPU-minutes."]}}